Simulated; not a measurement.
{"formula": "Rb3VS4", "space_group": "Pnma", "property": "orbital make-up of the electronic states", "method": {"name": "r²SCAN+rVV10, with Löwdin's projections of the states", "program": "our DFT code", "known_error": "In our tests on 61 crystals, our DFT code and VASP agreed within 0.05 eV on a centre and 1 point on a share nine times in ten, but another choice of orbitals often changes a share by 10 to 60% of itself, and typically moves a centre by 0.1 eV, or by 0.3 for an early metal's d and 0.7 for a metal's p."}, "notes": ["Our DFT code projects the states on free atoms' orbitals, made orthogonal by Löwdin's method, and our own script averages over energy, so counts and shares are approximate.", "A shell's centre is the mean energy of the middle 80% of its filled states, over all its element's atoms, and its marks are the means around their 10% and 90% points. Its count includes its share of the bonds, so a formally empty shell has one too.", "Energies are from the valence-band top, and states are counted down to −17 eV. A shell may have gaps between its marks, so its centre is a mean and needn't be a level. Weight in a distant band can pull a mark far out, and the centre too.", "The shares of the highest filled and the lowest empty state are means over any states that are degenerate with them. Those within 0.3 eV can differ, since a flatter band nearby can outweigh that state.", "The rest of the states lies in shells that aren't named, such as most elements' outer s, or in no orbital, as between the atoms. Most metals' empty p shells aren't projected on, so their neighbours' counts and shares take in part of that weight.", "These states are calculated without spin–orbit coupling, which would split Rb 4p.", "The remaining notes are on the crystal's structure and ground state.", "The gap in r²SCAN+rVV10 is typically 20 to 30% too narrow, by our tests."], "structure": {"cell": {"a": 9.376, "b": 10.86, "c": 9.349}, "sites": [["Rb", "4c", 0.1463, 0.25, 0.0904], ["Rb", "8d", 0.0462, 0.5412, 0.2922], ["V", "4c", 0.2194, 0.25, 0.518], ["S", "4c", 0.0065, 0.25, 0.4298], ["S", "4c", 0.2056, 0.25, 0.7469], ["S", "8d", 0.1707, 0.5865, 0.9512]], "relaxed_in": "r²SCAN+rVV10", "starting_structure": "a measured one from the Crystallography Open Database"}, "values": {"filled_shells": {"Rb 4p": {"electrons_per_atom": 6.0, "centre_eV": -10.0, "lower_mark_eV": -10.5, "upper_mark_eV": -9.7}, "V 3d": {"electrons_per_atom": 3.7, "centre_eV": -2.06, "lower_mark_eV": null, "upper_mark_eV": -1.7}, "S 3p": {"electrons_per_atom": 4.9, "centre_eV": -1.46, "lower_mark_eV": -2.4, "upper_mark_eV": -0.2}}, "shares_within_0.3_eV_of_the_valence_band_top_percent": {"S 3p": 97, "V 3d": 1, "the rest": 2}, "shares_within_0.3_eV_of_the_conduction_band_bottom_percent": {"V 3d": 67, "S 3p": 25, "the rest": 8}, "shares_of_the_highest_filled_state_percent": {"S 3p": 98, "V 3d": 1, "the rest": 1}, "shares_of_the_lowest_empty_state_percent": {"V 3d": 70, "S 3p": 19, "the rest": 11}}, "ground_state": {"method": "r²SCAN+rVV10", "program": "our DFT code", "energy_above_hull_meV_per_atom": 0, "magnetic_order": "none"}, "notes_on_the_results": {"notes": ["Part of V 3d lies far down, among the s bands, which pull its lower mark down to −4.9 eV, so that isn't given as a value.", "The highest energy at which Rb 4p holds most of the states is −9.59 eV, and the next band begins 6.75 eV above that."]}, "run_times": {"this_property": ["Our DFT code, r²SCAN+rVV10 single point with density of states (32 atoms, 3×3×3 k-mesh, 180-point k-mesh for the density of states): 80 s on 16 vCPUs (AMD EPYC)."]}}